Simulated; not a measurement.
{"formula": "LaCoHf2N4", "space_group": "Cmcm", "property": "band gap", "method": {"name": "HSE06, without phonons or spin–orbit coupling", "program": "dft", "known_error": "In our tests HSE06 left no gap in two magnets that are measured to have one of about 1 eV or more."}, "notes": ["The calculation keeps the crystal's symmetry, so it could miss a gap that needs orbitals or charges to order, or atoms to pair.", "The remaining notes are on the crystal's structure and ground state.", "r²SCAN can give a metal moments that are too large, or that the real one lacks, and can choose the wrong order.", "r²SCAN puts the magnetic metals Cr, Fe and Co too low in energy beside many of their compounds, so this crystal's energy above the hull may be too high."], "caution": "The crystal's structure or ground state is in some doubt; see the notes after the results.", "values": {"band_gap_eV": 0.0}, "structure": {"cell": {"a": 3.283, "b": 11.008, "c": 11.142}, "sites": [["La", "4c", 0, 0.1025, 0.25], ["Co", "4c", 0, 0.8395, 0.25], ["Hf", "8f", 0, 0.3658, 0.0535], ["N", "4a", 0, 0, 0], ["N", "4c", 0, 0.4361, 0.25], ["N", "8f", 0, 0.2631, 0.6079]], "relaxed_in": "r²SCAN", "starting_structure": "a calculated one from the Alexandria database"}, "ground_state": {"method": "r²SCAN", "program": "dft", "energy_above_hull_meV_per_atom": 41, "band_gap_eV": 0.0, "band_gap_with_spin_orbit_eV": 0.0, "magnetic_order": "ferromagnetic", "kind_of_order_is_decided_in_this_method": false}, "notes_on_the_results": {"notes": ["Neither spin has a gap at the Fermi level in HSE06.", "The remaining notes are on the crystal's structure and ground state.", "The magnetic order is undecided, since the lowest states are too close to rank with confidence."]}, "run_times": {"this_property": ["HSE06 single point with band energies, 2 runs (16 atoms, 96 k-points, bands at 8 k-points, spin-polarised): 2.8 to 4.0 min each on 16 vCPUs (AMD EPYC).", "PBEsol+U single point, 3 runs (16 atoms, 12 k-points, spin-polarised): 9 to 11 s each on 4 vCPUs (Intel Xeon), summing to 30 s.", "PBEsol+U search for the lowest filling of the orbitals (16 atoms, 12 k-points, spin-polarised, light settings): 4.0 min on 4 vCPUs (Intel Xeon).", "PBEsol+U single point (16 atoms, 12 k-points, spin-polarised): 93 s on 4 vCPUs (Intel Xeon).", "Together these used 2.2 vCPU-hours."]}}